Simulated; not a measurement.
{"formula": "La2TeO5", "space_group": "P2_1/c", "property": "electric field gradients and quadrupole couplings", "method": {"name": "r²SCAN", "program": "dft", "known_error": "In our tests on 74 crystals, 83 quadrupole couplings of various elements lay typically 10% from the measured ones, and within 25% four times in five, though small ones can be far off."}, "notes": ["The gradients are for atoms at rest. Vzz is the tensor's principal value of largest size. A coupling is the size of eQVzz/h, for the isotope's tabulated quadrupole moment Q (Stone, IAEA, INDC(NDS)-0833, 2021). A site's number counts its element's sites in the structure's order.", "Spin–orbit coupling is left out, which can move the gradients at and beside Te. In our tests it moved some heavy elements' by next to nothing, and Bi's in Bi₂Se₃ by over half.", "The remaining notes are on the crystal's structure and ground state.", "The gap in r²SCAN is typically 20 to 30% too narrow, by our tests."], "caution": "Some of these results are doubtful; see the notes after them.", "values": {"sites": {"La1": {"Vzz_1e21_V_per_m2": -17.8, "asymmetry": 0.63, "Vzz_axis": "at 15° to its shortest bond (to O)", "isotope": "139La", "quadrupole_coupling_size_MHz": 88.7, "highest_NQR_line_MHz": 18.2}, "La2": {"Vzz_1e21_V_per_m2": 3.72, "asymmetry": 0.78, "Vzz_axis": "at 82° to its shortest bond (to O)", "isotope": "139La", "quadrupole_coupling_size_MHz": 18.5, "highest_NQR_line_MHz": 3.71}, "Te": {"Vzz_1e21_V_per_m2": -39.9, "asymmetry": 0.22}, "O1": {"Vzz_1e21_V_per_m2": 3.74, "asymmetry": 0.44, "isotope": "17O", "quadrupole_coupling_size_MHz": 2.32, "highest_NQR_line_MHz": 0.671}, "O2": {"Vzz_1e21_V_per_m2": 1.12, "asymmetry": 0.3, "isotope": "17O", "quadrupole_coupling_size_MHz": 0.694, "highest_NQR_line_MHz": 0.205}, "O3": {"Vzz_1e21_V_per_m2": 10.1, "asymmetry": 0.19, "isotope": "17O", "quadrupole_coupling_size_MHz": 6.27, "highest_NQR_line_MHz": 1.87}, "O4": {"Vzz_1e21_V_per_m2": 11.1, "asymmetry": 0.11, "isotope": "17O", "quadrupole_coupling_size_MHz": 6.9, "highest_NQR_line_MHz": 2.06}, "O5": {"Vzz_1e21_V_per_m2": 5.36, "asymmetry": 0.85, "isotope": "17O", "quadrupole_coupling_size_MHz": 3.32, "highest_NQR_line_MHz": 0.9}}}, "structure": {"cell": {"a": 10.164, "b": 7.423, "c": 6.91, "beta": 100.26}, "sites": [["La", "4e", 0.0341, 0.1219, 0.2485], ["La", "4e", 0.3708, 0.13, 0.0776], ["Te", "4e", 0.2847, 0.6014, 0.0945], ["O", "4e", 0.0852, 0.6493, 0.9361], ["O", "4e", 0.1318, 0.1074, 0.9546], ["O", "4e", 0.2859, 0.0758, 0.3874], ["O", "4e", 0.3864, 0.7249, 0.4927], ["O", "4e", 0.4225, 0.0644, 0.7485]], "relaxed_in": "r²SCAN", "starting_structure": "a calculated one from the Alexandria database"}, "ground_state": {"method": "r²SCAN", "program": "dft", "energy_above_hull_meV_per_atom": 92, "magnetic_order": "none"}, "notes_on_the_results": {"notes": ["Where the asymmetry is near 1, Vzz's sign and axis say little."]}, "run_times": {"this_property": ["r²SCAN single point with electric field gradients (32 atoms, 90 k-points): 22 s on 16 vCPUs (AMD EPYC)."]}}